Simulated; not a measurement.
{"formula": "Cu(NH3)2Br", "space_group": "C2/c", "property": "Bader charges", "method": {"name": "r²SCAN+rVV10, with Bader's analysis of the density", "program": "our DFT code", "known_error": "In our tests on over 100 crystals, our DFT code's and VASP's mean charges of an element differed by 0.01 e in the median, and by about 0.3 e at most, in perchlorates, where our DFT code's match a calculation with all the electrons."}, "notes": ["A Bader charge is not an oxidation state: in a salt it's usually smaller, and in an alloy it also counts how the atoms share the space.", "Our own script averages the atoms' charges, and gives any maximum of the density on a bond between two like atoms of a non-metal or metalloid to those atoms.", "The remaining notes are on the crystal's structure and ground state.", "r²SCAN+rVV10 puts Cu's and Ag's filled d levels too high, so such a compound's gap is typically 0.6 to 1.1 eV too narrow, and can close."], "structure": {"cell": {"a": 6.652, "b": 12.671, "c": 5.655, "beta": 114.31}, "sites": [["Cu", "4a", 0, 0, 0], ["N", "8f", 0.1731, 0.1236, 0.0924], ["H", "8f", 0.0856, 0.1915, 0.0773], ["H", "8f", 0.216, 0.3806, 0.7172], ["H", "8f", 0.2383, 0.3689, 1.0181], ["Br", "4e", 0, 0.3701, 0.25]], "relaxed_in": "r²SCAN+rVV10", "starting_structure": "a measured one from the Crystallography Open Database"}, "values": {"mean_charges_e": {"Cu": 0.54, "N": -1.19, "H": 0.43, "Br": -0.74}, "mean_basin_volumes_Å3": {"Cu": 16.4, "N": 15.7, "H": 3.5, "Br": 39.3}}, "ground_state": {"method": "r²SCAN+rVV10", "program": "our DFT code", "energy_above_hull_meV_per_atom": 21, "magnetic_order": "none"}, "run_times": {"this_property": ["Our DFT code, r²SCAN+rVV10 single point with Bader charges (20 atoms, 192 k-points): 9 s on 16 vCPUs (AMD EPYC)."]}}